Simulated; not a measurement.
{"formula": "Ti3Cu4Zn", "space_group": "P4/mmm", "property": "relaxed structure and formation energy", "method": {"name": "r²SCAN", "program": "dft", "known_error": "On alloys and other crystals with few anions or none in our tests, it missed measured formation enthalpies by 0.05 eV per atom and volumes by 1.5% on average. Its competing phases and elements may have used any of our builds. Put on one zero, their energies agreed within 0.13 meV per atom in nine of ten, but about one magnetic run in fifty ended in another state."}, "notes": ["A learned potential took the relaxation's first steps, and DFT finished it. No distortion of lower symmetry was looked for, except any that an order of spins or orbitals brings, so the crystal may be unstable against one.", "The hull is built from a list of measured and predicted phases of these elements, in the same method. Most of those were relaxed by a learned potential and then loosely by DFT, which in a few left the potential's cell as it was.", "In our tests the cohesive energies of 22 transition metals missed by 0.4 eV per atom on average, and a compound carries its elements' errors in proportion.", "The states at the Fermi level are averaged over about 0.1 eV.", "A label such as Ti1 counts that element's sites, in the structure's order.", "The formation energy is relative to ω-Ti (lower in r²SCAN than its usual form), fcc Cu and hcp Zn.", "Our list of phases has no other structure of this formula, so none was compared.", "r²SCAN can give a metal moments that are too large, or that the real one lacks, and can choose the wrong order."], "caution": "Some of these results are doubtful; see the notes after them.", "values": {"formation_energy_eV_per_atom": -0.102, "energy_above_hull_meV_per_atom": 65, "cohesive_energy_eV_per_atom": 3.99, "band_gap_eV": 0.0, "states_at_fermi_level_per_eV_per_atom": 0.75, "unenhanced_sommerfeld_coefficient_mJ_per_K2_per_mol_of_atoms": 1.77, "density_g_per_cm3": 6.97, "volume_Å3_per_atom": 13.79, "magnetic_order": "ferromagnetic", "kind_of_order_is_decided_in_this_method": false, "net_moment_μB_per_formula_unit": 2.4, "dimensions_of_bonding": 3, "is_polar": false, "nearest_neighbours_Å": {"Cu–Zn": 2.56, "Ti–Cu": 2.56}, "neighbours": {"Ti1": "8 Cu at 2.70 Å and 6 Ti (4 at 2.90 and 2 at 3.29 Å)", "Ti2": "8 Cu at 2.56 Å, 4 Zn at 2.90 Å and 2 Ti at 3.29 Å", "Ti3": "8 Cu at 2.70 Å and 4 Ti at 2.90 Å", "Cu": "6 Ti (2 at 2.56 and 4 at 2.70 Å), 2 Zn at 2.56 Å and 4 Cu at 2.90 Å", "Zn": "8 Cu at 2.56 Å and 4 Ti at 2.90 Å"}, "lowest_mixture_of_other_formulas": [{"formula": "Ti3Cu4", "space_group": "I4/mmm", "share_of_atoms": 0.583, "formation_energy_eV_per_atom": -0.14, "structure_is_from": "the Materials Project"}, {"formula": "TiCu2Zn", "space_group": "Fm-3m", "share_of_atoms": 0.333, "formation_energy_eV_per_atom": -0.19, "structure_is_from": "the Materials Project"}, {"formula": "TiZn", "space_group": "P4/mmm", "share_of_atoms": 0.083, "formation_energy_eV_per_atom": -0.263, "structure_is_by_analogy": true}], "energy_above_that_mixture_meV_per_atom": 65}, "structure": {"cell": {"a": 4.097, "c": 6.57}, "sites": [["Ti", "1a", 0, 0, 0], ["Ti", "1b", 0, 0, 0.5], ["Ti", "1c", 0.5, 0.5, 0], ["Cu", "4i", 0, 0.5, 0.2668], ["Zn", "1d", 0.5, 0.5, 0.5]], "relaxed_in": "r²SCAN", "before_relaxation": {"source": "a calculated one from the Alexandria database", "space_group": "P4/mmm", "cell": {"a": 4.121, "c": 6.671}, "sites": [["Ti", "1a", 0, 0, 0], ["Ti", "1b", 0, 0, 0.5], ["Ti", "1c", 0.5, 0.5, 0], ["Cu", "4i", 0, 0.5, 0.2627], ["Zn", "1d", 0.5, 0.5, 0.5]]}}, "notes_on_the_results": {"notes": ["The magnetic order is undecided, since the lowest states are too close to rank with confidence."]}, "run_times": {"relaxation_and_ground_state": ["The learned potential PET-MAD, first guess at the structure, which DFT may not use (8 atoms): 19 s on 4 vCPUs (Intel Xeon).", "r²SCAN single point, 11 runs: from 9 s (8 atoms, 96 k-points, spin-polarised) to 44 s (16 atoms, 196 k-points, spin-polarised, light settings) on 4 vCPUs (Intel Xeon), summing to 4.2 min.", "r²SCAN single point, 7 runs (spin-polarised): from 18 s (16 atoms, 200 k-points, light settings) to 74 s (32 atoms, 96 k-points, light settings) on 16 vCPUs (Intel Xeon), summing to 4.0 min.", "r²SCAN relaxation (8 atoms, 384 k-points, spin-polarised, 5 steps): 13 s on 16 vCPUs (Intel Xeon).", "r²SCAN single point with band energies (8 atoms, 784 k-points, bands at 193 k-points, spin-polarised): 16 s on 16 vCPUs (Intel Xeon).", "Together these used 90 vCPU-minutes."]}}